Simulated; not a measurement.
{"material": "amorphous As₁₇Ge₁₆Se₆₇", "nominal_atomic_percent": {"As": 17.0, "Ge": 16.0, "Se": 67.0}, "how_its_cells_were_made": "A learned potential (a NEP) cooled 6 melts of about 100 atoms (starting temperature 1200 K) at 0.7 K/ps, under 0.3 GPa, and another, PET-MAD, annealed them. VASP, in r²SCAN+rVV10 without spin, then relaxed each glass's atoms and volume at 0 K. The melts were cooled under a load, which was chosen to bring six trial glasses near their measured densities. So fast a quench leaves more disorder than a real glass has, and the composition may really crystallise or unmix.", "cells": 6, "density": {"method": "The volume that VASP's r²SCAN+rVV10 gave after the learned potential's quench.", "known_error": "It was about 4% under the measured density in 32 chalcogenide glasses and films.", "g_per_cm3": 4.25}, "thermal_conductivity": {"method": "Calculated by the harmonic theory of Allen and Feldman, in r²SCAN+rVV10 without spin, by our plane-wave PAW DFT code. That relaxed each cell's atoms again at its volume, to 0.003 eV/Å, and found its force constants by perturbation theory, at 300 eV and Γ. They were interpolated to 4×4×4 wavevectors, with the long-ranged forces of the Born charges. A mode's diffusivity sums its couplings to the others by the heat flux, and we gave that sum's delta function a Gaussian's standard deviation of 0.37 to 0.41 meV, which is four spacings of the lower half of the modes. The modes have Bose–Einstein statistics, and the structure is frozen at every temperature. Anharmonicity, the long free paths of sound waves, any electrons' heat and a film's interfaces are left out.", "known_error": "It usually reads low, and it failed its check on changes. For about 35 chalcogenide glasses and films at room temperature, it gave a median of about 0.75 of the measured value, and 0.6 to 1.15 for eight in ten. Most bulk selenides read about 0.7, as did Ge₂Sb₂Te₅, the best-measured film, while one laboratory's films and two Te-rich glasses mostly read high. It followed the changes among bulk Ge–Ga–Se glasses, but among like tellurides it did worse than assuming none. Other temperatures are unchecked, and many such glasses soften or crystallise below 600 K.", "numerical_tests": "In tests on about ten chalcogenide cells, another k-point moved the value at 300 K by up to 4%, and the recommended 500 eV by about 1% at most. Leaving out the Born charges' forces lowered it by 2 to 6%. VASP's force constants, with our own sum, gave 7% more in one cell. Twice the atoms moved GeSe₂'s by −1 ± 3%.", "cautions": ["Some of these results are doubtful; see the notes after them."], "at_300_k_w_per_m_k": 0.142, "its_standard_error_over_the_cells": 0.002, "by_cell_at_300_k_w_per_m_k": {"1": 0.141, "2": 0.147, "3": 0.134, "4": 0.144, "5": 0.14, "6": 0.144}, "thermal_diffusivity_at_300_k_mm2_per_s": 0.109, "by_temperature_w_per_m_k": {"100 K": 0.126, "150 K": 0.135, "200 K": 0.138, "250 K": 0.14, "300 K": 0.142, "400 K": 0.143, "500 K": 0.143, "600 K": 0.144}, "notes_on_the_results": {"cautions": ["In cell 3, some interpolated modes away from Γ are imaginary, and are left out."]}}, "minimum_thermal_conductivity": {"method": "Cahill and Pohl's formula, for comparison, with the speeds of sound from Voigt's averages of VASP's r²SCAN+rVV10 elastic constants. For those a learned potential proposed how the ions follow a strain.", "known_error": "It reads high. For about 35 chalcogenides, the value at 300 K was a median 1.3 times the measured one, and 1.1 to 2.1 for eight in ten. Such cells' Young's moduli average about 14% under the measured ones, so the speeds are probably a little low.", "longitudinal_and_transverse_speeds_km_per_s": [2.12, 1.12], "at_300_k_w_per_m_k": 0.25, "at_high_temperature_w_per_m_k": 0.25}, "thermodynamics": {"method": "Our harmonic sums over the same r²SCAN+rVV10 modes of our DFT code, at constant volume.", "known_error": "They weren't checked against measurements. They leave out anharmonicity, expansion, the glass transition and the configurational entropy.", "heat_capacity_j_per_g_k": {"100 K": 0.22, "150 K": 0.264, "200 K": 0.286, "250 K": 0.298, "300 K": 0.305, "400 K": 0.313, "500 K": 0.316, "600 K": 0.318}, "vibrational_entropy_at_300_k_j_per_k_and_mole_of_atoms": 41.0, "zero_point_energy_mev_per_atom": 27.4}, "vibrations": {"method": "Our sums over the same harmonic r²SCAN+rVV10 modes and Allen–Feldman diffusivities of our DFT code, with the cells pooled. A participation ratio is 1 where all atoms share a mode's energy equally.", "known_error": "They weren't checked against measurements. In four cells of various glasses, VASP's wavenumbers agreed within about 5 cm⁻¹ (root mean square). So small a cell describes the lowest band poorly, and overstates a localised mode's participation ratio.", "columns": ["per cent of the modes", "their mean diffusivity in mm²/s", "per cent of the conductivity at 300 K", "their mean participation ratio at Γ", "per cent of the infrared intensity at Γ, by the Born charges of every cell"], "by_wavenumber_per_cm": {"0 to 20": [3.1, 0.409, 12.1, 0.39, 0.1], "20 to 40": [8.8, 0.272, 23.2, 0.48, 0.8], "40 to 60": [10.0, 0.198, 19.1, 0.46, 1.3], "60 to 80": [10.5, 0.153, 15.4, 0.45, 1.8], "80 to 100": [9.9, 0.118, 11.1, 0.43, 2.4], "100 to 120": [8.4, 0.08, 6.4, 0.37, 2.5], "120 to 140": [5.5, 0.049, 2.5, 0.25, 2.4], "140 to 160": [2.3, 0.021, 0.4, 0.16, 0.7], "160 to 180": [0.6, 0.007, 0.0, 0.08, 1.4], "180 to 200": [3.8, 0.018, 0.6, 0.11, 7.6], "200 to 220": [5.5, 0.026, 1.3, 0.11, 16.3], "220 to 240": [7.3, 0.032, 2.0, 0.16, 17.9], "240 to 260": [7.1, 0.03, 1.8, 0.16, 13.9], "260 to 280": [7.6, 0.031, 2.0, 0.18, 13.4], "280 to 300": [6.0, 0.027, 1.4, 0.13, 9.7], "300 to 320": [3.5, 0.022, 0.6, 0.09, 7.4], "320 to 340": [0.2, 0.002, 0.0, 0.04, 0.4]}}, "dielectric_response": {"method": "Perturbation theory in r²SCAN+rVV10 by our DFT code, on one shifted k-point, with the ions' part from the harmonic modes at Γ. One soft mode can dominate that part in a cell, so these are medians over every cell.", "known_error": "These weren't checked against measurements, and defect levels in a quenched cell's gap can inflate them. In 99 chalcogenide cells the electronic constant was a median 6% above that of a method in VASP, and the static one 9%. In cell 1, the program warned that the k-points may be too few for this response.", "electronic_dielectric_constant": 6.97, "static_dielectric_constant": 9.92, "mean_born_charges_e": {"As": 1.71, "Ge": 2.46, "Se": -1.03}}, "run_times": ["r²SCAN+rVV10 relaxation, perturbation theory with a field and Allen–Feldman sums in our DFT code, 6 runs (97 to 103 atoms): 926 to 1,171 s each on 16 vCPUs (AMD EPYC)."]}